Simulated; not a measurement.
{"formula": "Ni2HfGa", "space_group": "Fm-3m", "property": "relaxed structure and ground state", "method": {"name": "vdW-DF2", "program": "VASP 6.6.1", "in_general": "The crystal is relaxed with density functional theory in VASP, a plane-wave PAW code, using vdW-DF2, a nonlocal van der Waals functional, with spin. DFT starts from a learned potential's guess (PET-MAD or PET-OMat) where that lies near the starting structure, and from the starting structure too where the guess goes far. A few collinear magnetic orders are tried wherever a moment survives, and the relaxation keeps the starting symmetry unless such an order lowers it. All this is at 0 K, for perfectly ordered crystals, without zero-point energy, spin–orbit coupling or a Hubbard U. VASP gives the energies, forces and stresses, and our own optimiser moves the atoms and the cell, with the stress corrected for the finite cutoff."}, "structure": {"cell": {"a": 6.227}, "sites": [["Ni", "8c", 0.25, 0.25, 0.25], ["Hf", "4a", 0, 0, 0], ["Ga", "4b", 0.5, 0.5, 0.5]], "relaxed_in": "vdW-DF2", "starting_structure": "a measured one from the Crystallography Open Database", "before_relaxation": {"space_group": "Fm-3m", "cell": {"a": 6.045}, "sites": [["Ni", "8c", 0.25, 0.25, 0.25], ["Hf", "4a", 0, 0, 0], ["Ga", "4b", 0.5, 0.5, 0.5]]}}, "values": {"volume_Å3_per_atom": 15.09, "density_g_per_cm3": 10.06, "formation_energy_eV_per_atom": -0.439, "band_gap_eV": 0.0, "magnetic_order": "none"}, "measured": ["Measured at an unlisted temperature: a = 6.045 Å (Materials Letters 1, 90, 1983; COD 1523077). The relaxed volume is 9.3% larger."], "notes_on_the_results": {"notes": ["Relaxed Ni₂HfGa: space group Fm-3m, 4 atoms in the primitive cell, 15.09 Å³ per atom, 10.06 g/cm³", "Neighbours: Ni has 4 Hf at 2.70 Å, 4 Ga at 2.70 Å and 6 Ni at 3.11 Å. Hf has 8 Ni at 2.70 Å and 6 Ga at 3.11 Å. Ga has 8 Ni at 2.70 Å and 6 Hf at 3.11 Å.", "Formation energy: −0.439 eV per atom, from ferromagnetic fcc Ni (space group Fm-3m), hcp Hf (space group P6_3/mmc) and α-Ga (space group Cmce).", "Magnetism: no moments. No lower state came from starting with parallel or opposed spins.", "Band gap (vdW-DF2): none, so it is a metal. The density of states at the Fermi level, averaged over about 0.1 eV, is 0.75 per eV per atom."]}, "run_times": {"this_calculation": ["VASP, vdW-DF2 single point, 12 runs (light settings): from 20 s (4 atoms, 432 k-points) to 2.4 min (8 atoms, 256 k-points, spin-polarised) on 16 vCPUs, summing to 13 min.", "The learned potential PET-OMat, finite-difference Hessian to precondition DFT's relaxation, 2 runs (4 atoms): 10 to 11 s each on 4 vCPUs (AMD EPYC).", "VASP, vdW-DF2 relaxation, 2 runs (4 atoms, 3 steps): 2.0 min (7×7×7 k-mesh) and 2.8 min (12×12×12 k-mesh) on 16 vCPUs (AMD EPYC).", "VASP, vdW-DF2 single point with band energies (4 atoms, 9×9×9 k-mesh, bands at 72 k-points): 80 s on 16 vCPUs (Intel Xeon).", "Together these used 5.2 vCPU-hours."]}}